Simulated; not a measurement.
{"fragment": "SiH3SiHSiH3", "formula": "Si3H7", "covered_by": "Si*, 21 in the cell, or 13.7 a nm²", "face": "NbSi₂(10-12)", "about": "Part of a network of reactions for the thermal atomic layer deposition of NbSi2 on itself. The slab was cut from the crystal at rev-vdW-DF2's lattice (a = 4.810, c = 6.607 Å), and is 7.6 Å thick, with its lowest 52% of atoms held and Si outermost. In rev-vdW-DF2 it had the lowest surface energy, by only 1 to 3%, of 24 endings of 6 low-index faces that aren't polar, each in its smallest cell, at chemical potentials midway between those of the film's equilibria with its two neighbouring solids. In rev-vdW-DF2's tests of this slab with Cl, CO and an adatom, a finer k-mesh than the energies' moved an energy of adsorption by up to 0.006 eV (0.5%), a wider cell (where the site was the same) by 0.01 eV (1.0%), and more held layers by 0.03 eV (2.5%), where the percentages are of those energies' mean size.", "method": "Plane-wave PAW DFT in our DFT code. rev-vdW-DF2 made the structures and vibrations, from starts that learned potentials proposed, and r²SCAN+rVV10, optB88-vdW and RPBE are single points on those structures. optB88-vdW is close kin to rev-vdW-DF2, so their agreement shows little. RPBE has no dispersion, so it binds large fragments too weakly, to the slab and to each other. A star marks what is adsorbed. Energies are electronic, with no zero-point energy unless they say so. PET-MAD ran with D3 dispersion. The slab is Nb27Si60, with its lowest 45 atoms held, in a cell of 1.53 nm² by 27.5 Å, with a dipole correction. Its k-mesh is 2×2 shifted for structures and 3×3 shifted for energies, which are extrapolated from a Gaussian smearing of 0.2 eV. Each energy had a search for lower electronic states. rev-vdW-DF2's also tested for a magnet, and the other methods have spin only where it found one. In a bond or a structure the slab's atoms are marked (s) and the layer's (l), and z is from the slab's highest atom under the layer alone. Atoms count as bonded within 1.22 times the sum of their covalent radii plus 0.1 Å, and hollows of different stacking aren't told apart. Wavenumbers are with the slab held still, so by the reduced mass the stretch of a bond to one of its atoms is too low, by up to about half where that atom is much the lighter. The layer is held still too, so the stretch of a heavy atom's bond to one of its light atoms can be several times too low. The layer serves as the surface. Its atoms stay near their places in the lowest arrangement found in which all touch the slab, and none of the slab's moves by over about 1.8 Å. Each energy is taken against that layer alone. Whatever the equation names is added to the whole layer. Whether such a layer would form, or last at a process's temperature, isn't tested here.", "the_layer_alone_in_rev-vdW-DF2": {"copies_by_their_bonds": {"Si to 1 Nb and 1 Si": 9, "Si to 1 Si": 4, "Si to 2 Nb and 2 Si": 2, "Si to 1 Nb and 3 Si": 2, "Si to 1 Nb and 2 Si": 2, "Si to 2 Nb and 1 Si": 1, "Si to 2 Si": 1}, "contacts_of_bonding_length_between_copies": {"Si–Si": 29}}, "known_errors": ["Against 9 binding energies of H, O and small molecules on Ru, Rh and Ir, derived from measurements, the mean absolute error was 0.33 eV (29% of the mean size) in rev-vdW-DF2, 0.49 (43%) in r²SCAN+rVV10, 0.33 (29%) in optB88-vdW and 0.29 (25%) in RPBE. In rev-vdW-DF2, all of them were too strong. RPBE's error is mostly that of NH₃ and two alkanes, which it binds too weakly or not at all. In rev-vdW-DF2, 7 differences between them of over 0.2 eV (0.61 on average) were 25% off, and 100% had the right sign. So rev-vdW-DF2 missed our pass mark (0.2 eV and 25%, with differences under 50% off and 85% right in sign). Trends between faces are barely tested. No measured case had a halogen, a precursor or a large ligand, or was on Mo or a compound.", "That check is of clean faces. Among spectators only two values were checked, water's binding among O on Ru and CO's barrier to burning among O on Rh (with 0.44 of a layer, against the measured 0.5), and the mean absolute error was 0.18 eV (20% of the mean size) in rev-vdW-DF2, 0.33 (37%) in r²SCAN+rVV10, 0.18 (21%) in optB88-vdW and 0.27 (30%) in RPBE. These are too few for a pass.", "A lower arrangement may exist. A fragment that is no step's reactant has seldom had such a start.", "Of 161 random states and tops on covered faces, a search twice as long from another seed found one lower by over 0.1 eV for 29 (18%), by 1.12 eV at most, and only a higher one for 25. It found one for 1 of the 2 that had none.", "In 14 random cases with no spin in the narrower cells, VASP's r²SCAN+rVV10 gave the saddles' heights over their two ends within 0.008 eV of this program's on average (1.0% of their mean size), and 0.04 eV at worst."], "search": "The learned potential PET-MAD relaxed 112 starts, and then 64 changes to the lowest. Another learned potential relaxed the lowest again, with more starts. DFT relaxed 5 of the proposed structures.", "reaction": "3 SiH4(g) → SiH3SiHSiH3* + 2.5 H2(g)", "its_energy_eV": {"covered": {"rev-vdW-DF2": -0.96, "r²SCAN+rVV10": -0.99, "optB88-vdW": -1.04, "RPBE": -0.07, "range": "0.97 eV, 127% of their mean size (0.08 eV without RPBE)", "signs": "agree"}, "clean": {"rev-vdW-DF2": -1.65, "r²SCAN+rVV10": -1.71, "optB88-vdW": -1.25, "RPBE": -0.55}}, "rise_from_the_clean_face_eV": {"rev-vdW-DF2": 0.69, "r²SCAN+rVV10": 0.72, "optB88-vdW": 0.21, "RPBE": 0.48, "range": "0.51 eV, 97% of their mean size (0.51 eV without RPBE)", "signs": "agree"}, "in_rev-vdW-DF2": {"bonded": "Si to 1 Si", "bonded_on_the_clean_face": "Si to 1 Nb and 2 Si; H to 1 Nb (×3); Si to 2 Nb and 2 Si", "bonds_to_the_slab_Å": {"Si5–Si(l)": [2.36]}, "own_bonds_Å": {"Si1–H2": 1.5, "Si1–H3": 1.5, "Si1–H4": 1.5, "Si1–Si5": 2.35, "Si5–H6": 1.5, "Si5–Si7": 2.35, "Si7–H8": 1.49, "Si7–H9": 1.5, "Si7–H10": 1.5}, "bader_charge_e": 0.05, "bader_charges_e": {"Si1": 1.96, "Si5": 0.62, "Si7": 1.97}, "work_function_eV": {"the_layer_alone": 4.68, "with_it": 4.5}, "wavenumbers_cm-1": "40 48 57 85 92 116 126 157 246 382 412 428 482 485 538 631 669 820 844 897 904 907 911 2096 2124 2130 2139 2143 2148 2150", "structure_Å": "Si1 0.00 0.00 4.57; H2 -1.19 -0.85 4.26; H3 0.53 -0.37 5.92; H4 1.06 -0.27 3.55; Si5 -0.56 2.29 4.49; H6 -1.61 2.58 5.53; Si7 1.32 3.63 4.94; H8 0.94 5.07 4.88; H9 1.83 3.31 6.31; H10 2.40 3.36 3.94; Si(l) -1.54 2.64 2.38"}, "doubts": ["Some of these results are doubtful; see the notes after them."], "notes_on_the_results": {"doubts": ["In rev-vdW-DF2 2 of 5 starts of SiH3SiHSiH3* on the clean face didn't stay as they were. The lowest of those became SiH3SiHSiH2* + H*, 0.54 eV below the given state, which may be short-lived."]}, "run_times": ["a search for a fragment's layers with the learned potential PET-MAD (120 atoms): 4,608 s on 16 vCPUs (AMD EPYC).", "anneals by molecular dynamics, and relaxations with a learned potential, and not DFT (108 atoms): 109 s on one shared H100.", "relaxations with a learned potential, and not DFT, 2 runs (108 to 118 atoms): 1 to 29 s each on one shared H100.", "rev-vdW-DF2 relaxation of a slab in our DFT code, 10 runs (108 to 118 atoms): 67 to 721 s each on 16 vCPUs (AMD EPYC, Intel Xeon).", "rev-vdW-DF2 single point on a slab in our DFT code, with a search for lower electronic states, 4 runs (108 to 118 atoms): 25 to 347 s each on 16 vCPUs (AMD EPYC, Intel Xeon).", "a search for a fragment's poses with the learned potential PET-MAD (118 atoms): 559 s on 16 vCPUs (AMD EPYC).", "r²SCAN+rVV10 single point on a slab in our DFT code, with a search for lower electronic states, 2 runs (108 to 118 atoms): 464 to 526 s each on 16 vCPUs (Intel Xeon).", "optB88-vdW single point on a slab in our DFT code, with a search for lower electronic states, 2 runs (108 to 118 atoms): 93 to 140 s each on 16 vCPUs (Intel Xeon).", "RPBE single point on a slab in our DFT code, with a search for lower electronic states, 2 runs (108 to 118 atoms): 51 to 109 s each on 16 vCPUs (AMD EPYC, Intel Xeon).", "rev-vdW-DF2 force constants of an adsorbate by finite differences in our DFT code, 2 runs (118 atoms): 561 to 607 s each on 16 vCPUs (AMD EPYC, Intel Xeon)."]}